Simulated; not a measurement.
{"formula": "Al4C2SeS", "space_group": "I-4", "property": "infrared spectrum", "method": {"name": "r²SCAN, from the harmonic vibrations at Γ and the Born charges", "program": "dft", "known_error": "In our tests of r²SCAN on 200 measured infrared and Raman lines of 41 crystals, half of the frequencies were within 1.6% and nine in ten within 7%, soft ones worst, but no intensity was compared with a measurement."}, "notes": ["By symmetry, the optical modes are 3A, seen in Raman spectra alone; and 6B + 6E, seen in both Raman and infrared spectra.", "The lines are at their harmonic, transverse frequencies. Stability away from Γ wasn't calculated. Only some are described one by one, mostly the strongest. Intensities are areas, averaged over directions and for a mole of the formula as it's written. A relative one has the largest as 100. Brackets give the direction of the field that is absorbed. Only the main shares of the kinetic energy are given. A line with no motion named may still stretch bonds.", "The remaining notes are on the crystal's structure and ground state.", "The gap in r²SCAN is typically 20 to 30% too narrow, by our tests."], "values": {"infrared_active_lines": 12, "strongest_line_cm-1": 715, "its_intensity_km_per_mol": 2506, "total_intensity_km_per_mol": 7557, "highest_polar_longitudinal_frequency_cm-1": 838, "lines": [{"frequency_cm-1": 174, "symmetry": "E (⊥ c)", "relative_intensity": 0, "raman_active": true, "kinetic_energy": "Al 53%, Se 32%"}, {"frequency_cm-1": 279, "symmetry": "B (∥ c)", "relative_intensity": 3, "raman_active": true, "kinetic_energy": "S 50%, Al 40%"}, {"frequency_cm-1": 308, "symmetry": "E (⊥ c)", "relative_intensity": 27, "raman_active": true, "kinetic_energy": "Al 56%, S 26%"}, {"frequency_cm-1": 324, "symmetry": "E (⊥ c)", "relative_intensity": 26, "raman_active": true, "kinetic_energy": "Al 50%, S 44%"}, {"frequency_cm-1": 334, "symmetry": "B (∥ c)", "relative_intensity": 7, "raman_active": true, "kinetic_energy": "Al 71%, S 27%"}, {"frequency_cm-1": 357, "symmetry": "B (∥ c)", "relative_intensity": 6, "raman_active": true, "kinetic_energy": "Al 92%"}, {"frequency_cm-1": 642, "symmetry": "E (⊥ c)", "relative_intensity": 56, "raman_active": true, "kinetic_energy": "C 92%", "motion": "stretches Al–C"}, {"frequency_cm-1": 713, "symmetry": "B (∥ c)", "relative_intensity": 6, "raman_active": true, "kinetic_energy": "C 95%", "motion": "stretches Al–C"}, {"frequency_cm-1": 715, "symmetry": "E (⊥ c)", "relative_intensity": 100, "raman_active": true, "kinetic_energy": "C 75%, Al 24%", "motion": "stretches Al–C"}, {"frequency_cm-1": 760, "symmetry": "B (∥ c)", "relative_intensity": 69, "raman_active": true, "kinetic_energy": "C 77%, Al 23%", "motion": "stretches Al–C"}], "all_absorbing_lines_cm-1": [174, 203, 267, 279, 308, 324, 334, 357, 642, 713, 715, 760], "their_relative_intensities": [1, 1, 1, 3, 27, 26, 7, 6, 56, 6, 100, 69]}, "structure": {"cell": {"a": 5.099, "c": 9.741}, "sites": [["Al", "8g", 0.1685, 0.2448, 0.1273], ["C", "2a", 0, 0, 0], ["C", "2c", 0, 0.5, 0.25], ["Se", "2b", 0, 0, 0.5], ["S", "2d", 0, 0.5, 0.75]], "relaxed_in": "r²SCAN", "starting_structure": "a calculated one from the Open Quantum Materials Database"}, "ground_state": {"method": "r²SCAN", "program": "dft", "energy_above_hull_meV_per_atom": 7, "magnetic_order": "none"}, "notes_on_the_results": {"notes": ["The Born charges, as means over directions and each element's atoms, are 2.52 for Al, −2.92 for C, −1.97 for Se and −2.29 for S."]}, "run_times": {"this_property": ["r²SCAN DFPT Γ-point phonons, permittivity and Born charges with their ground state (8 atoms, 128 k-points, 128-point k-mesh for the field's response in a reduced basis): 80 s on 16 vCPUs (AMD EPYC)."]}}